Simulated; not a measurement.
{"formula": "Sr2CrPd3As4", "space_group": "P-4m2", "property": "plasma frequency and Fermi velocity", "method": {"name": "r²SCAN", "program": "The DFT code and BoltzTraP2 26.3.1", "known_error": "In our tests on 28 metals, its plasma frequencies missed the measured ones by 13% in the median and were mostly too high, most of all in the magnets Fe and FeSn, at 1.7 and 2.6 times the measured."}, "notes": ["BoltzTraP2 interpolated the bands from 70 irreducible k-points. The sums over the Fermi surface are at 300 K, without spin–orbit coupling. The plasma frequency is Drude's, unscreened. All electrons are taken to have one mean free path λ, which isn't calculated. Correlations that make electrons heavier are left out.", "These are the figures of the magnetic order that is given, and can change much with that order.", "The remaining notes are on the crystal's structure and ground state.", "r²SCAN puts the magnetic metals Cr, Fe and Co too low in energy beside many of their compounds, so one that has been made can seem unstable, most of all where that element is among its competing phases.", "r²SCAN can give a metal moments that are too large, or that the real one lacks, and can choose the wrong order."], "values": {"plasma_frequency_eV": 2.57, "rms_fermi_velocity_1e5_m_per_s": 3.2, "resistivity_times_mean_free_path_1e-16_ohm_m2": 26.4, "lowest_plasma_frequency_eV": 1.32, "highest_plasma_frequency_eV": 3.01, "resistivity_times_mean_free_path_along_best_axis_1e-16_ohm_m2": 19.3, "resistivity_times_mean_free_path_along_worst_axis_1e-16_ohm_m2": 99.9}, "structure": {"cell": {"a": 4.402, "c": 10.388}, "sites": [["Sr", "2g", 0, 0.5, 0.2566], ["Cr", "1a", 0, 0, 0], ["Pd", "1b", 0.5, 0.5, 0], ["Pd", "2g", 0, 0.5, 0.6202], ["As", "1c", 0.5, 0.5, 0.5], ["As", "1d", 0, 0, 0.5], ["As", "2g", 0, 0.5, 0.8668]], "relaxed_in": "r²SCAN", "starting_structure": "a calculated one from the Alexandria database"}, "ground_state": {"method": "r²SCAN", "program": "dft", "energy_above_hull_meV_per_atom": 47, "magnetic_order": "antiferromagnetic"}, "notes_on_the_results": {"notes": ["The plasma frequency is 3.01 eV in the ab plane and 1.32 along c, with a root mean square of 2.57. On their own k-mesh, these sums have 0.50 states per eV and atom at the Fermi level.", "The resistivity times λ is 19.3 × 10⁻¹⁶ Ω m² in the ab plane and 99.9 along c, with a harmonic mean of 26.4."]}, "run_times": {"this_property": ["r²SCAN single point with band energies, 3 runs (20 atoms, 256 k-points, spin-polarised): from 58 s (bands at 40 k-points) to 4.7 min (bands at 320 k-points) on 16 vCPUs (AMD EPYC), summing to 7.0 min.", "BoltzTraP2, band interpolation and Boltzmann transport, 2 runs (20 atoms, 18 bands): 4 s (40 irreducible k-points) and 5 s (70 irreducible k-points) on 4 vCPUs (Intel Xeon).", "Together these used 1.9 vCPU-hours."]}}